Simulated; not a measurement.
{"formula": "Ba3SrNi2", "space_group": "C2/m", "property": "Bader charges", "method": {"name": "r²SCAN+rVV10, with Bader's analysis of the density", "program": "our DFT code", "known_error": "In our tests on over 100 crystals, our DFT code's and VASP's mean charges of an element differed by 0.01 e in the median, and by about 0.3 e at most, in perchlorates, where our DFT code's match a calculation with all the electrons."}, "notes": ["Sites are numbered by element in the order of the structure's list, and are given only where an element's atoms differ by 0.05 e or more.", "A Bader charge is not an oxidation state: in a salt it's usually smaller, and in an alloy it also counts how the atoms share the space.", "Our own script averages the atoms' charges, and gives any maximum of the density on a bond between two like atoms of a non-metal or metalloid to those atoms.", "Electrons between the atoms, as in an electride, count as an atom's unless the density has a maximum there.", "The remaining notes are on the crystal's structure and ground state.", "r²SCAN+rVV10 can give a metal moments that are too large, or that the real one lacks, and can choose the wrong order."], "structure": {"cell": {"a": 19.495, "b": 4.276, "c": 14.713, "beta": 125.45}, "sites": [["Ba", "4i", 0.0937, 0, 0.4537], ["Ba", "4i", 0.0906, 0, 0.9551], ["Ba", "4i", 0.3362, 0, 0.2274], ["Sr", "4i", 0.3368, 0, 0.7233], ["Ni", "4i", 0.2542, 0, 0.4758], ["Ni", "4i", 0.2571, 0, 0.9796]], "relaxed_in": "r²SCAN+rVV10", "starting_structure": "a calculated one from the Alexandria database"}, "values": {"mean_charges_e": {"Ba": 0.61, "Sr": 0.56, "Ni": -1.14}, "charges_of_unlike_sites_e": {"Ba1": 0.55, "Ba2": 0.66, "Ba3": 0.61, "Ni1": -1.21, "Ni2": -1.07}, "mean_basin_volumes_Å3": {"Ba": 47.8, "Sr": 44.5, "Ni": 29.6}, "electrons_outside_the_atoms_per_formula_unit": 0.09}, "ground_state": {"method": "r²SCAN+rVV10", "program": "our DFT code", "energy_above_hull_meV_per_atom": 49, "magnetic_order": "ferrimagnetic"}, "notes_on_the_results": {"notes": ["The density has maxima away from the nuclei, whose 0.09 electrons per formula unit belong to no atom.", "The remaining notes are on the crystal's structure and ground state.", "Its opposed Ni moments are equal, as in an antiferromagnet, and it counts as ferrimagnetic only because no symmetry relates their sites."]}, "run_times": {"this_property": ["Our DFT code, r²SCAN+rVV10 single point with Bader charges (12 atoms, 225 k-points, spin-polarised): 19 min on 16 vCPUs (AMD EPYC)."]}}